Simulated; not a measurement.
{"film": "amorphous Ga–Zn oxide (Ga:Zn = 2:1)", "defect": "one added H", "method": "Plane-wave PAW DFT in VASP 6.6.1, with the potentials In_d, Ga_d_GW, Zn, O and H, at 450 eV, in a periodic amorphous cell of about 72 metal atoms, made self-consistent at the one k-point (¼, ¼, ¼). Each run begins with a rough one in PBEsol, which in a charged cell gives a BRMIX warning, as it starts from neutral atoms. Every run is a single point at a structure that r²SCAN relaxed in our DFT code, in a cell that a learned potential had quenched. A defect's structure is a minimum from a search about one site. It needn't be the lowest there, nor its charge the stable one. The cell has one defect for about 100 O, and a uniform background cancels any charge. Its O are matched to the perfect film's by the least movement, which also names any vacant site, and a distance from the defect is from the nearest of that site and its H. r²SCAN and LAK are meta-GGAs, and HSE06 is a screened hybrid. A shift is a core electron's binding energy, as XPS sees it, less its element's mean in the perfect cell. An initial-state shift has no hole, and is that of the depth of r²SCAN's 1s level, for the metals too. A shift with the hole comes from the cost in total energy of taking an electron from one atom's O 1s, In 3d, Ga 2p or Zn 2p shell and out of the cell, while the valence electrons relax, without spin, and the atoms and the other core electrons are held. That cost less the 1s level's depth is set against its mean over eight O, or two atoms of that metal, drawn at random from the perfect cell, and the difference is added to the initial-state shift. A defect's cell is aligned with the perfect one on the levels of the half of the atoms that lie furthest from the defect. The atoms described are any hydroxyl's O, the nearest metal to any H on metal and, where electrons are trapped, the nearby metal or pair of metals whose spheres gain most s electrons in r²SCAN. Beside an H, those must also match the metals that hold the electrons in our DFT code. If that leaves no O or no metal, the most changed one is added, which is that within 4 Å whose 1s level the defect moves most, up or down. In, Ga and Zn count as bonded to O within 2.65, 2.35 and 2.5 Å, and to H within 2.45, 2.2 and 2.25, and H to O within 1.3.", "film's_making": "The film is modelled by 8 cubic, periodic and stoichiometric cells of 168 atoms, with no surface and no hydrogen of their own. A learned potential cooled each from a melt, at 10 K/ps from 1,900 to 700 K, at no pressure. r²SCAN relaxed the cells to zero pressure, though a cube keeps a shear stress of about 1 GPa, and aged them: it put a vacancy (neutral, and +2) or a proton at each O, or a hydride beside each metal atom, relaxed, undid that and relaxed again, and kept any form that was over 0.04 eV lower with no O–O or metal–metal bond. A wider search can still find lower ones. A sputtered or ALD film isn't made so, and its structure may differ.", "known_errors": "An initial-state shift can have the wrong sign beside a defect: in our first 450 or so defects, r²SCAN's hole added 0.4 to 1.0 eV at a hydroxyl, and took 0.3 to 1.0 eV from a metal with trapped electrons, 0.2 ± 0.1 from a hydride's metal and 0.1 ± 0.2 from an O beside a vacancy. Beside a charged defect that was alone, with no free carriers, the shifts would be roughly 0.2 eV higher for each positive charge and lower for each negative one, which can be 100% of them, and that isn't added. The few drawn atoms leave the zero of the shifts with a hole unsure by about 0.04 eV, or 8% of a shift of 0.5 eV. In five defects' cells, a cutoff of 600 eV or four k-points moved r²SCAN's shifts by at most 0.01 eV, or 2% of their mean size. Between gases, such shifts were within about 5% of those of PySCF with all electrons, though each metal had only two or three gases. No larger cell was tried, and no second code has repeated a film.", "lab_check": "Against hydroxyls' measured O 1s shifts in eight crystalline hydroxides and oxyhydroxides, r²SCAN's were 14% (0.16 eV) off on average, mostly too small, which passes our bar of 25%. LAK's and HSE06's were 12% off. In amorphous InGaZnO₄, ZnGa₂O₄ and ZnAl₂O₄, seven separations of O 1s from a metal's line, less the same in that metal's own oxide, were 92% (0.23 eV) off in r²SCAN, which misses that bar, though the sources themselves scatter by 0.1 to 0.3 eV. The shifts of metal–metal bonds in GaSe and InSe had the right sign and were 33% too small, but are too few for a test. No shift at a vacancy or a hydride was checked.", "series": "XPS shifts: added H atoms in amorphous Ga–Zn oxide (Ga:Zn = 2:1)", "cell": {"name": "cell 1, site 114", "atoms_with_no_defect": "Ga48 Zn24 O96", "side_Å": 12.83, "film's_density_g/cm³": 5.08}, "charge": "−1", "hydrogen_is": "a hydroxyl", "atoms_within_4_Å_of_the_defect_or_described_below,_by_their_numbers_in_this_cell,_xyz_in_Å": "H 168: 0.00 0.00 0.00; O 89: -0.16 -0.83 0.48; O 109: 1.78 1.53 -0.89; Ga 4: 0.17 -2.49 -0.43; Ga 20: 1.38 -1.23 1.92; O 166: -0.70 2.72 -0.61; O 84: 1.03 2.05 1.80; Ga 35: 0.46 2.30 -1.99; O 148: 1.74 -2.51 0.58; O 114: 2.82 0.04 1.59; Ga 45: 2.70 1.70 0.78; O 140: 0.37 -0.26 3.30; Ga 37: -0.21 3.16 1.07; O 152: -0.19 1.08 -3.20; O 156: -3.32 1.26 -0.29; O 159: -1.39 -3.47 -0.32; O 130: 0.65 -3.06 -2.10; Zn 50: -2.52 2.58 -1.35; O 162: 3.11 -0.86 -2.14; O 102: -0.05 -2.81 2.68; O 120: -1.74 2.85 1.99; Ga 33: 3.24 1.02 -1.93; Ga 30: 0.65 1.58 3.56; Zn 58: 3.17 -2.33 -0.68; Ga 47: -0.98 -1.51 3.72; Ga 13: -3.29 -1.53 2.85", "about_this_form": ["Its H is bonded as at charge +1, and metals nearby trap the two further electrons. Except in Ga-rich films with no In, such forms nearly always lie over their site's form at +1 in HSE06, even with the Fermi level at the conduction edge.", "The film doesn't go back once this defect is undone, so its changes include a lasting rearrangement."], "atoms": [{"line": "O 1s of atom 89", "is": "a hydroxyl's O", "neighbours_(and_how_many_O_each_metal_has)": "Ga at 1.93 Å (4 O), Ga at 2.15 Å (6 O); H at 0.966 Å", "from_the_defect_Å": 0.97, "in_the_perfect_film": "Ga at 1.86 Å (4 O), Ga at 1.88 Å (4 O), Ga at 1.92 Å (4 O)", "moved_from_there_Å": 2.85, "initial-state_shift_in_r²SCAN_eV": 0.23, "of_which_the_change_from_the_perfect_film_eV": -0.7, "shift_with_the_hole_eV": {"r²SCAN": 0.89, "LAK": 1.04, "HSE06": 0.92}}, {"line": "Ga 2p of atom 47", "is": "a metal with a share of the trapped electrons", "neighbours": "O at 1.89, 1.91 and 1.95 Å; nearest metal Ga at 2.47 Å", "from_the_defect_Å": 4.14, "in_the_perfect_film": "O at 1.76, 1.86, 1.87 and 1.87 Å; nearest metal Ga at 2.97 Å", "moved_from_there_Å": 0.39, "s_electrons_gained_in_r²SCAN": 0.1, "initial-state_shift_in_r²SCAN_eV": 0.33, "of_which_the_change_from_the_perfect_film_eV": 0.08, "shift_with_the_hole_eV": {"r²SCAN": -0.03, "LAK": -0.02, "HSE06": -0.04}}, {"line": "Ga 2p of atom 13", "is": "a metal with a share of the trapped electrons", "neighbours": "O at 1.85, 1.86 and 1.93 Å; nearest metal Ga at 2.47 Å", "from_the_defect_Å": 4.62, "in_the_perfect_film": "O at 1.80, 1.82, 1.83 and 1.88 Å; nearest metal Ga at 2.99 Å", "moved_from_there_Å": 0.35, "s_electrons_gained_in_r²SCAN": 0.06, "initial-state_shift_in_r²SCAN_eV": 0.09, "of_which_the_change_from_the_perfect_film_eV": 0.34, "shift_with_the_hole_eV": {"r²SCAN": -0.27, "LAK": -0.28, "HSE06": -0.28}}], "other_atoms_within_4_Å": {"columns": "the atom (and its neighbours), its distance from the defect in Å, its initial-state shift in r²SCAN, and the change in that from the perfect film, in eV", "rows": ["O 109 (Ga3) 2.51 -0.07 0.04", "Ga 4 (4 O) 2.54 -0.23 -0.45", "Ga 20 (6 O, was 4 O) 2.66 0.12 -0.64", "O 166 (Ga2Zn) 2.88 -0.33 0.00", "O 84 (Ga3) 2.92 -0.25 -0.23", "Ga 35 (4 O) 3.07 -0.43 0.07", "O 148 (Ga2Zn) 3.11 -0.60 -1.30", "O 114 (Ga3) 3.24 -0.10 -0.35", "Ga 45 (5 O) 3.29 -0.12 -0.09", "O 140 (Ga3, was Ga2) 3.33 0.15 0.61", "Ga 37 (4 O) 3.34 -0.24 -0.13", "O 152 (Ga2Zn) 3.39 -0.28 -0.02", "O 156 (GaZn2) 3.57 -0.11 0.01", "O 159 (Ga2Zn2) 3.75 -0.38 0.05", "O 130 (GaZn2, was GaZn3) 3.77 -0.53 -0.38", "Zn 50 (3 O) 3.86 0.59 0.05", "O 162 (Ga2Zn) 3.87 0.02 -0.10", "O 102 (Ga3Zn, was Ga2Zn) 3.88 0.29 -0.59", "O 120 (Ga2Zn) 3.89 -0.35 -0.03", "Ga 33 (4 O) 3.91 -0.15 0.03", "Ga 30 (4 O) 3.95 -0.06 -0.22", "Zn 58 (4 O) 4.00 -0.34 -0.42"]}, "initial-state_shifts_in_r²SCAN_of_the_cell's_95_O_other_than_a_hydroxyl's": {"mean_change_from_the_perfect_film_of_the_13_within_4_Å_eV": -0.18, "greatest_eV": {"here": 0.86, "at_the_same_sites_in_the_perfect_film": 0.99}, "number_over_+0.8_eV": {"here": 2, "at_the_same_sites_in_the_perfect_film": 4}}, "rough_addition_to_the_shifts_beside_the_defect_if_it_were_alone,_with_no_background_or_free_carriers,_as_a_point_charge_in_the_film's_calculated_static_permittivity_eV": -0.26, "mean_seconds_for_one_hole_on_16_vCPUs,_with_the_last_two_starting_from_r²SCAN's_orbitals": {"the start in PBEsol": 270, "r²SCAN": 307, "LAK": 335, "HSE06": 3119}, "run_times": ["r²SCAN ground state, with core levels and field gradients, in VASP, 2 runs (168 to 169 atoms): 550 to 654 s each on 16 vCPUs (AMD EPYC, Intel Xeon).", "single points with a core hole in r²SCAN, then LAK, then HSE06, in VASP, 3 runs (169 atoms): 2,855 to 4,674 s each on 16 vCPUs (AMD EPYC).", "LAK ground state, with core levels and field gradients, in VASP (169 atoms): 766 s on 16 vCPUs (AMD EPYC).", "HSE06 ground state, with core levels and field gradients, in VASP (169 atoms): 4,429 s on 16 vCPUs (AMD EPYC)."]}